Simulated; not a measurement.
{"formula": "ZnAl2Te2Se2", "space_group": "C2", "property": "electric field gradients and quadrupole couplings", "method": {"name": "r²SCAN+rVV10", "program": "dft", "known_error": "In our tests on 74 crystals, 83 quadrupole couplings of various elements lay typically 10% from the measured ones, and within 25% four times in five, though small ones can be far off."}, "notes": ["The gradients are for atoms at rest. Vzz is the tensor's principal value of largest size. A coupling is the size of eQVzz/h, for the isotope's tabulated quadrupole moment Q (Stone, IAEA, INDC(NDS)-0833, 2021). A site's number counts its element's sites in the structure's order.", "Spin–orbit coupling is left out, which can move the gradients at and beside Te. In our tests it moved some heavy elements' by next to nothing, and Bi's in Bi₂Se₃ by over half.", "The remaining notes are on the crystal's structure and ground state.", "The gap in r²SCAN+rVV10 is typically 20 to 30% too narrow, by our tests.", "With spin–orbit coupling a gap in r²SCAN+rVV10 is usually too narrow, so it needn't be nearer the real one than the gap without."], "caution": "Some of these results are doubtful; see the notes after them.", "structure": {"cell": {"a": 8.093, "b": 11.251, "c": 5.802, "beta": 133.95}, "sites": [["Zn", "2a", 0, 0, 0], ["Al", "2a", 0, 0.4973, 0], ["Al", "2b", 0, 0.2659, 0.5], ["Te", "4c", 0.229, 0.6386, 0.4951], ["Se", "4c", 0.2446, 0.3739, -0.0015]], "relaxed_in": "r²SCAN+rVV10", "starting_structure": "a calculated one from the Open Quantum Materials Database"}, "values": {"sites": {"Zn": {"Vzz_1e21_V_per_m2": -1.18, "asymmetry": 0.31, "isotope": "67Zn", "quadrupole_coupling_size_MHz": 3.47, "highest_NQR_line_MHz": 1.02}, "Al1": {"Vzz_1e21_V_per_m2": -0.28, "asymmetry": 0.53, "Vzz_axis": "along c", "isotope": "27Al", "quadrupole_coupling_size_MHz": 1.0, "highest_NQR_line_MHz": 0.286}, "Al2": {"Vzz_1e21_V_per_m2": 0.118, "asymmetry": 0.97, "isotope": "27Al", "quadrupole_coupling_size_MHz": 0.418, "highest_NQR_line_MHz": 0.111}, "Te": {"Vzz_1e21_V_per_m2": -23.6, "asymmetry": 0.37}, "Se": {"Vzz_1e21_V_per_m2": -16.5, "asymmetry": 0.25}}}, "ground_state": {"method": "r²SCAN+rVV10", "program": "dft", "energy_above_hull_meV_per_atom": 21, "magnetic_order": "none"}, "notes_on_the_results": {"notes": ["By Löwdin's projections, Al1's p orbital along the axis of Vzz holds 0.59 electrons, and the two across it 0.57 each on average; Al2's p orbital along the axis of Vzz holds 0.60 electrons, and the two across it 0.58 each on average. These counts move charge from anions to cations, so they compare only between sites with like neighbours, and to about 0.03 electron. In our tests an imbalance of under 0.2 electron followed the gradient poorly.", "Where the asymmetry is near 1, Vzz's sign and axis say little."]}, "run_times": {"this_property": ["r²SCAN+rVV10 single point with electric field gradients (7 atoms, 200 k-points): 23 s on 4 vCPUs (AMD EPYC).", "r²SCAN+rVV10 single point (7 atoms, 200 k-points): 36 s on 4 vCPUs (AMD EPYC).", "Together these used 3.9 vCPU-minutes."]}}